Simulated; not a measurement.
{"series": "Selective deposition: RuO₄ [ruthenium tetroxide], with no inhibitor, on two surfaces. The first is bare Ru(0001), and the second is each member in turn", "what_changes": "the second surface", "about": "These values are gathered from the members' own records, and the series may have further members that aren't given here. A pair of members is compared in the methods that have both. The methods disagree on it if two put it in opposite orders, each by more than any stated margin, and it's otherwise too close to tell if one is within that margin. Signs are counted likewise. A percentage is null where the mean size is within the margin. Agreement between methods doesn't show that they're right.", "quantities": [{"quantity": "log₁₀ of the precursor's uptake on the first surface over that on the second, at 250 °C", "methods_and_checks": ["Plane-wave PAW DFT, on periodic slabs. Learned potentials quenched any glass and proposed the poses and paths, and r²SCAN+rVV10 refined the lowest, so it gives the structures, bond lengths and charges. The other functionals' energies are single points on those structures, with hybrids only where the slab has a gap. A lower pose or path may exist, and only a few sorts of first reaction were searched. Rates are by transition-state theory, with the precursor at 10 Pa, and some vibrations only estimated. They can't exceed the collisions, so methods that reach that limit agree whatever their barriers. The precursor's uptake is how often an empty site gains it for at least a second. Where the bound molecule stays that long, every collision is assumed to count, less any that a calculated saddle before that state turns back. Otherwise it's the collisions times the chance of its likeliest reaction that leaves its central atom there. It has a range where a product can fall back or carry that atom off, or where the whole molecule, if it ignored its neighbours, would fill most sites but leaves within a second, as the further step that uses that state up takes a second or no time. Where r²SCAN+rVV10 has a by-product leave within that second, its calculated exit is the further step, and gives no range. A method that gives a member such a range has no value for it, so the tallies leave it out, and can overstate the agreement. An H that splits off on a metal is assumed not to return. rev-vdW-DF2 and optB88-vdW are close kin, so their agreement shows little. A star marks what is bound to the surface, and ·H a molecule or ligand that has taken up a hydrogen. This method's transition states missed our check against measurements: r²SCAN+rVV10 put 18 of 19, mostly of small molecules on silicon and metals, lower against the gas than experiments do, and was off by 0.38 eV on average (76% of their mean size, or 3.7 decades in a rate at 250 °C), and rev-vdW-DF2 by 0.30 eV (59%). A second check judged r²SCAN+rVV10's mean errors by pass marks that we fixed beforehand. Its measurements are mostly of small molecules, and its desorptions mostly of weakly bound ones, near 200 K. The 55 free-energy barriers to desorption from metals were 22% off, mostly too high, which passes, but is no better than guessing one value for all (rev-vdW-DF2 was 30% off, mostly too low, and misses). Without Au and Ag r²SCAN+rVV10's error is 32%, which would miss. The 31 on bare oxides and graphite were 18% off, which passes (rev-vdW-DF2 was 29% off, and misses). The 20 prefactors of desorption were 1.5 decades off, mostly too high, which only just passes, but is no better than guessing one value for all. The 16 free-energy barriers to a first reaction on metals were 26% off, mostly too low, which misses (rev-vdW-DF2 was 26% off, mostly too low, and misses). The 14 free-energy barriers to a layer's decomposition on metals were 51% off, mostly too high, which misses, and is no better than guessing one value for all (rev-vdW-DF2 was 50% off, and misses). The worst was four times too high, in a perfect layer that left its fragments no free site, and 3 more layers gave no value. The 10 chances that a precursor reacts at a collision were 4.2 decades off, too high in 8, which misses, and is no better than guessing one value for all (rev-vdW-DF2 was 4.0 decades off, too high in 8, and misses). About half of those references are our estimates from the dose that saturates a face, whereas the calculation is for its best site. The 12 chances that H₂ or CH₄ reacts at a collision with a metal were 1.6 decades off, too high in 12, which passes (rev-vdW-DF2 was 1.0 decades off, too high in 10, and passes). The 43 full layers' densities were 27% off, which misses. On metals the outcome was right for 42 of 43 molecules that react on heating, and 18 of 27 that leave whole, which misses. Another 5 of its slowest cases hadn't ended. No rate was checked for a precursor of Mo, Ru or Hf, on a native oxide, or for any precursor on a layer. Such calculations failed our test of whether they predict a measured selectivity. A kinetic rule, which we fixed beforehand, turned their energies into a call of growth on one surface, on the other, or with no selectivity. It was right for 22 of 50 published cases (44%), where always saying “no selectivity” is right for 25. Of the 25 selective cases it got 6 and had 3 backwards, and it called 9 of the other 25 selective. Where all the functionals agreed it was right for 19 of 38. On 24 further cases it got 11, as does that same guess. This tests the slabs, the energies and that rule together, and says nothing of any one energy's accuracy. The simpler comparisons of rates that are given here weren't tested themselves, and neither they nor the methods' agreement should be read as a forecast of whether or where a film grows. Each surface is one small, ideal patch, which is taken to stay as it is. A rate is that of the most reactive site that was found, however scarce, so a face with few such sites can seem as reactive as one with many. Steps, grain boundaries, dirt, later reactions, the precursor's decomposition in the gas and the growth of nuclei are left out, so a ratio of first steps' rates isn't a film's selectivity."], "members": [{"member": "4H-SiC(0001), with one H on each top Si atom", "note": "By r²SCAN+rVV10, on Ru(0001) the precursor binds by 4.8 eV and stays, and is assumed to be taken up at every collision, which is an upper limit, as any barrier on its way in is left out. On H-terminated SiC the precursor is taken up by reacting (RuO₄ → RuO₃(H)* + O(H)*, with what it took from the face in brackets), at about 10^-1 s⁻¹. On H-terminated SiC the uptake is that into a deep minimum on that path, from which the rest of the reaction can be far slower. Its calculated uptake is at least tenfold faster on Ru(0001) by all 3 methods. Its binding on Ru(0001) has these doubts. The search for poses also met a reacted state (RuO₄ → RuO₂* + O* + O*) at about -6.7 eV in r²SCAN+rVV10, below the bound molecule and every product on the surface that is given. No path to it is given, so the molecule may be held more firmly than these values and rates suggest. One of its paths starts from a minimum at about -5.3 eV in r²SCAN+rVV10, which lies below the bound molecule but wasn't counted as whole. A molecule that settles there is held more firmly, and may face higher barriers, than is given. Its reaction on H-terminated SiC has these doubts. Its path goes by a minimum 2.7 eV below the bound molecule in r²SCAN+rVV10, and then climbs 1.8 eV. The molecule is on the face by then, so this rate is that of its uptake, and the whole equation may be far slower. ", "r²SCAN+rVV10": 5.4, "rev-vdW-DF2": 5.4, "optB88-vdW": 4.8}, {"member": "4H-SiC(0001), with one OH on each top Si atom", "note": "By r²SCAN+rVV10, on Ru(0001) the precursor binds by 4.8 eV and stays, and is assumed to be taken up at every collision, which is an upper limit, as any barrier on its way in is left out. On hydroxylated SiC the precursor is taken up by reacting (O–H* + RuO₄ → O–RuO₃(OH)*), at under 10^-10 s⁻¹, or at about 10^-9 s⁻¹ if that product, which can fall back, is used up at once. On hydroxylated SiC part of that reaction's way has no calculated top, so the rate may be too high. On hydroxylated SiC that reaction may have an easier way than the one that is given, so the rate may be too low. Its calculated uptake is at least tenfold faster on Ru(0001) by all 3 methods. Its binding on Ru(0001) has these doubts. The search for poses also met a reacted state (RuO₄ → RuO₂* + O* + O*) at about -6.7 eV in r²SCAN+rVV10, below the bound molecule and every product on the surface that is given. No path to it is given, so the molecule may be held more firmly than these values and rates suggest. One of its paths starts from a minimum at about -5.3 eV in r²SCAN+rVV10, which lies below the bound molecule but wasn't counted as whole. A molecule that settles there is held more firmly, and may face higher barriers, than is given. Its binding on hydroxylated SiC has these doubts. In r²SCAN+rVV10 the bound molecule closes the slab's gap, so part of an electron has probably moved between them, and the binding may depend more than usual on the cell and the functional. Its reaction on hydroxylated SiC has these doubts. A stretch of its way has no located saddle, and a higher one may lie there. "}, {"member": "AlN(0001), with NH₂ on three in four of the top Al atoms and NH₃ on the rest", "note": "By r²SCAN+rVV10, on Ru(0001) the precursor binds by 4.8 eV and stays, and is assumed to be taken up at every collision, which is an upper limit, as any barrier on its way in is left out. On AlN the precursor is taken up by reacting (N–H* + RuO₄ → N–RuO₃(OH)*), at under 10^-10 s⁻¹. Its calculated uptake is at least tenfold faster on Ru(0001) by all 3 methods. Its binding on Ru(0001) has these doubts. The search for poses also met a reacted state (RuO₄ → RuO₂* + O* + O*) at about -6.7 eV in r²SCAN+rVV10, below the bound molecule and every product on the surface that is given. No path to it is given, so the molecule may be held more firmly than these values and rates suggest. One of its paths starts from a minimum at about -5.3 eV in r²SCAN+rVV10, which lies below the bound molecule but wasn't counted as whole. A molecule that settles there is held more firmly, and may face higher barriers, than is given."}, {"member": "GaN(0001), with OH on three in four of the top Ga atoms and H₂O on the rest", "note": "By r²SCAN+rVV10, on Ru(0001) the precursor binds by 4.8 eV and stays, and is assumed to be taken up at every collision, which is an upper limit, as any barrier on its way in is left out. On GaN the precursor is taken up by reacting (O–H* + RuO₄ → O–RuO₃(OH)*), at under 10^-10 s⁻¹, or at about 10^-6 s⁻¹ if that product, which can fall back, is used up at once. On GaN part of that reaction's way has no calculated top, so the rate may be too high. On GaN that reaction may have an easier way than the one that is given, so the rate may be too low. Its calculated uptake is at least tenfold faster on Ru(0001) by all 3 methods. Its binding on Ru(0001) has these doubts. The search for poses also met a reacted state (RuO₄ → RuO₂* + O* + O*) at about -6.7 eV in r²SCAN+rVV10, below the bound molecule and every product on the surface that is given. No path to it is given, so the molecule may be held more firmly than these values and rates suggest. One of its paths starts from a minimum at about -5.3 eV in r²SCAN+rVV10, which lies below the bound molecule but wasn't counted as whole. A molecule that settles there is held more firmly, and may face higher barriers, than is given. Its reaction on GaN has these doubts. Another proposed path, which might be lower, came to nothing in DFT. Its reaction energy is that of a lower form of the product, to which no way was calculated."}, {"member": "aminated monoclinic HfO₂(001), with 3.8 bridging NH₂ and 3.8 bridging OH per nm²", "note": "By r²SCAN+rVV10, on Ru(0001) the precursor binds by 4.8 eV and stays, and is assumed to be taken up at every collision, which is an upper limit, as any barrier on its way in is left out. On nitrided HfO₂ the precursor is taken up by reacting (N–H* + RuO₄ → N–RuO₃(OH)*, with one of the face's N pulled off it and onto the Ru in the product's settled form), at about 10^-4 s⁻¹. On nitrided HfO₂ the uptake leaves out one more reaction, which has no sound top, and is probably slower. Its calculated uptake is at least tenfold faster on Ru(0001) by all 3 methods. Its binding on Ru(0001) has these doubts. The search for poses also met a reacted state (RuO₄ → RuO₂* + O* + O*) at about -6.7 eV in r²SCAN+rVV10, below the bound molecule and every product on the surface that is given. No path to it is given, so the molecule may be held more firmly than these values and rates suggest. One of its paths starts from a minimum at about -5.3 eV in r²SCAN+rVV10, which lies below the bound molecule but wasn't counted as whole. A molecule that settles there is held more firmly, and may face higher barriers, than is given. Its binding on nitrided HfO₂ has these doubts. The face has rearranged under the bound molecule, in that 1 of its Hf–N bonds parted. The binding includes that, and no barrier to it was searched for. Its reaction on nitrided HfO₂ has these doubts. Its reaction energy is that of a lower form of the product, to which no way was calculated.", "r²SCAN+rVV10": 8.6, "rev-vdW-DF2": 11.5, "optB88-vdW": 9.8}, {"member": "amorphous Al₂O₃ with 7.2 F per nm²", "note": "By r²SCAN+rVV10, on Ru(0001) the precursor binds by 4.8 eV and stays, and is assumed to be taken up at every collision, which is an upper limit, as any barrier on its way in is left out. On fluorinated Al₂O₃ the precursor is taken up by reacting (F* + RuO₄ → RuO₄F*, bound by one of its O in the place of that F), at under 10^-10 s⁻¹, or at about 10^-1 s⁻¹ if that product, which can fall back, is used up at once. Its calculated uptake is at least tenfold faster on Ru(0001) by all 3 methods. Its binding on Ru(0001) has these doubts. The search for poses also met a reacted state (RuO₄ → RuO₂* + O* + O*) at about -6.7 eV in r²SCAN+rVV10, below the bound molecule and every product on the surface that is given. No path to it is given, so the molecule may be held more firmly than these values and rates suggest. One of its paths starts from a minimum at about -5.3 eV in r²SCAN+rVV10, which lies below the bound molecule but wasn't counted as whole. A molecule that settles there is held more firmly, and may face higher barriers, than is given."}, {"member": "amorphous Al₂O₃ with 7.2 OH per nm²", "note": "By r²SCAN+rVV10, on Ru(0001) the precursor binds by 4.8 eV and stays, and is assumed to be taken up at every collision, which is an upper limit, as any barrier on its way in is left out. On Al₂O₃ the precursor is taken up by reacting (O–H* + RuO₄ → O–RuO₃(OH)* (one of its paths)), at under 10^-10 s⁻¹, or at about 10^-3 s⁻¹ if the product of another path (O–H* + RuO₄ → O–RuO₃(OH)* (one of its paths)), which can fall back, is used up at once. Its calculated uptake is at least tenfold faster on Ru(0001) by all 3 methods. Its binding on Ru(0001) has these doubts. The search for poses also met a reacted state (RuO₄ → RuO₂* + O* + O*) at about -6.7 eV in r²SCAN+rVV10, below the bound molecule and every product on the surface that is given. No path to it is given, so the molecule may be held more firmly than these values and rates suggest. One of its paths starts from a minimum at about -5.3 eV in r²SCAN+rVV10, which lies below the bound molecule but wasn't counted as whole. A molecule that settles there is held more firmly, and may face higher barriers, than is given. Its binding on Al₂O₃ has these doubts. One of the face's protons moved to, or well towards, another atom under the bound molecule. The binding includes that, and no barrier to it was searched for. D3's coefficients for Ru switch near these structures, by a step of about 0.09 eV for each such atom, so HSE06-D3(BJ)'s values are less sure."}, {"member": "amorphous HfO₂ with 6.7 F per nm²", "note": "By r²SCAN+rVV10, on Ru(0001) the precursor binds by 4.8 eV and stays, and is assumed to be taken up at every collision, which is an upper limit, as any barrier on its way in is left out. On fluorinated HfO₂ the precursor is taken up by reacting (F* + RuO₄ → RuO₄F*, bound by one of its O in the place of that F), at under 10^-10 s⁻¹, or at about 10^-7 s⁻¹ if that product, which can fall back, is used up at once. Its calculated uptake is at least tenfold faster on Ru(0001) by all 3 methods. Its binding on Ru(0001) has these doubts. The search for poses also met a reacted state (RuO₄ → RuO₂* + O* + O*) at about -6.7 eV in r²SCAN+rVV10, below the bound molecule and every product on the surface that is given. No path to it is given, so the molecule may be held more firmly than these values and rates suggest. One of its paths starts from a minimum at about -5.3 eV in r²SCAN+rVV10, which lies below the bound molecule but wasn't counted as whole. A molecule that settles there is held more firmly, and may face higher barriers, than is given."}, {"member": "amorphous HfO₂ with 6.7 OH per nm²", "note": "By r²SCAN+rVV10, on Ru(0001) the precursor binds by 4.8 eV and stays, and is assumed to be taken up at every collision, which is an upper limit, as any barrier on its way in is left out. On HfO₂ the precursor is taken up by reacting (O–H* + RuO₄ → O–RuO₃(OH)*), at under 10^-10 s⁻¹, or at about 10^-4 s⁻¹ if that product, which can fall back, is used up at once. Its calculated uptake is at least tenfold faster on Ru(0001) by all 3 methods. Its binding on Ru(0001) has these doubts. The search for poses also met a reacted state (RuO₄ → RuO₂* + O* + O*) at about -6.7 eV in r²SCAN+rVV10, below the bound molecule and every product on the surface that is given. No path to it is given, so the molecule may be held more firmly than these values and rates suggest. One of its paths starts from a minimum at about -5.3 eV in r²SCAN+rVV10, which lies below the bound molecule but wasn't counted as whole. A molecule that settles there is held more firmly, and may face higher barriers, than is given. Its binding on HfO₂ has these doubts. The single point of the bound molecule has a force of 0.14 eV/Å, where the run that made its structure had 0.03."}, {"member": "amorphous InGaZnO₄ with 6.9 OH per nm²", "note": "By r²SCAN+rVV10, on Ru(0001) the precursor binds by 4.8 eV and stays, and is assumed to be taken up at every collision, which is an upper limit, as any barrier on its way in is left out. On InGaZnO₄ the precursor is taken up by reacting (O–H* + RuO₄ → O–RuO₃(OH)* (one of its paths)), at about 10^-7 s⁻¹, or at about 10^-3 s⁻¹ if the product of another path (O–H* + RuO₄ → O–RuO₃(OH)* (one of its paths)), which can fall back, is used up at once. Its calculated uptake is at least tenfold faster on Ru(0001) by all 3 methods. Its binding on Ru(0001) has these doubts. The search for poses also met a reacted state (RuO₄ → RuO₂* + O* + O*) at about -6.7 eV in r²SCAN+rVV10, below the bound molecule and every product on the surface that is given. No path to it is given, so the molecule may be held more firmly than these values and rates suggest. One of its paths starts from a minimum at about -5.3 eV in r²SCAN+rVV10, which lies below the bound molecule but wasn't counted as whole. A molecule that settles there is held more firmly, and may face higher barriers, than is given. Its binding on InGaZnO₄ has these doubts. D3's coefficients for Ru switch near these structures, by a step of about 0.09 eV for each such atom, so HSE06-D3(BJ)'s values are less sure. Its reaction on InGaZnO₄ has these doubts. In its product's settled form a further bond (Ru–O) is 42% longer than in the gas, and so has all but parted. Its reaction energy is that of a lower form of the product, to which no way was calculated."}, {"member": "amorphous SiO₂ with 4.1 F per nm²", "note": "By r²SCAN+rVV10, on Ru(0001) the precursor binds by 4.8 eV and stays, and is assumed to be taken up at every collision, which is an upper limit, as any barrier on its way in is left out. On fluorinated SiO₂ the precursor is taken up by reacting (RuO₄ → RuO₄*, with its Ru=O added across a bond of the face's Si, which opens), at under 10^-10 s⁻¹, or at about 10^-6 s⁻¹ if that product, which can fall back, is used up at once. On fluorinated SiO₂ part of that reaction's way has no calculated top, so the rate may be too high. Its calculated uptake is at least tenfold faster on Ru(0001) by all 3 methods. Its binding on Ru(0001) has these doubts. The search for poses also met a reacted state (RuO₄ → RuO₂* + O* + O*) at about -6.7 eV in r²SCAN+rVV10, below the bound molecule and every product on the surface that is given. No path to it is given, so the molecule may be held more firmly than these values and rates suggest. One of its paths starts from a minimum at about -5.3 eV in r²SCAN+rVV10, which lies below the bound molecule but wasn't counted as whole. A molecule that settles there is held more firmly, and may face higher barriers, than is given. Its reaction on fluorinated SiO₂ has these doubts. A stretch of its way has no located saddle, and a higher one may lie there. Its product is only a shoulder just past the saddle, and no settled form of it was found. Its top has no imaginary vibration among the atoms that were moved, so it's very flat, or needs more of the face to move. "}, {"member": "amorphous SiO₂ with 4.1 OH per nm²", "note": "By r²SCAN+rVV10, on Ru(0001) the precursor binds by 4.8 eV and stays, and is assumed to be taken up at every collision, which is an upper limit, as any barrier on its way in is left out. On SiO₂ the precursor is taken up by reacting (O–H* + RuO₄ → O–RuO₃(OH)*), at under 10^-10 s⁻¹, or at about 10^-6 s⁻¹ if that product, which can fall back, is used up at once. Its calculated uptake is at least tenfold faster on Ru(0001) by all 3 methods. Its binding on Ru(0001) has these doubts. The search for poses also met a reacted state (RuO₄ → RuO₂* + O* + O*) at about -6.7 eV in r²SCAN+rVV10, below the bound molecule and every product on the surface that is given. No path to it is given, so the molecule may be held more firmly than these values and rates suggest. One of its paths starts from a minimum at about -5.3 eV in r²SCAN+rVV10, which lies below the bound molecule but wasn't counted as whole. A molecule that settles there is held more firmly, and may face higher barriers, than is given."}, {"member": "amorphous SiO₂ with 4.1 Si–CH₃ per nm²", "note": "By r²SCAN+rVV10, on Ru(0001) the precursor binds by 4.8 eV and stays, and is assumed to be taken up at every collision, which is an upper limit, as any barrier on its way in is left out. On methylated SiO₂ the precursor is taken up by reacting (C–H* + RuO₄ → C–(RuO₄·H)*), at about 10^-7 s⁻¹. On methylated SiO₂ a reaction whose path wasn't found could be faster. Its calculated uptake is at least tenfold faster on Ru(0001) by all 3 methods. Its binding on Ru(0001) has these doubts. The search for poses also met a reacted state (RuO₄ → RuO₂* + O* + O*) at about -6.7 eV in r²SCAN+rVV10, below the bound molecule and every product on the surface that is given. No path to it is given, so the molecule may be held more firmly than these values and rates suggest. One of its paths starts from a minimum at about -5.3 eV in r²SCAN+rVV10, which lies below the bound molecule but wasn't counted as whole. A molecule that settles there is held more firmly, and may face higher barriers, than is given. Its binding on methylated SiO₂ has these doubts. The search for poses also met a reacted state (RuO₄ → RuO₄(CH₃)*, with what it took from the face in brackets) at about -2.4 eV in r²SCAN+rVV10, below the bound molecule and every product on the surface that is given. No path to it is given, so the molecule may be held more firmly than these values and rates suggest. Its reaction on methylated SiO₂ has these doubts. Its reaction energy is that of a lower form of the product, to which no way was calculated.", "r²SCAN+rVV10": 11.7, "rev-vdW-DF2": 12.3, "optB88-vdW": 11.0}, {"member": "amorphous Si₂N₂O with 1.7 NH₂, 3.4 OH and 3.4 NH per nm²", "note": "By r²SCAN+rVV10, on Ru(0001) the precursor binds by 4.8 eV and stays, and is assumed to be taken up at every collision, which is an upper limit, as any barrier on its way in is left out. On Si₂N₂O the precursor is taken up by reacting (O–H* + RuO₄ → O–RuO₃(OH)*), at under 10^-10 s⁻¹, or at about 10^-4 s⁻¹ if that product, which can fall back, is used up at once. Its calculated uptake is at least tenfold faster on Ru(0001) by all 3 methods. Its binding on Ru(0001) has these doubts. The search for poses also met a reacted state (RuO₄ → RuO₂* + O* + O*) at about -6.7 eV in r²SCAN+rVV10, below the bound molecule and every product on the surface that is given. No path to it is given, so the molecule may be held more firmly than these values and rates suggest. One of its paths starts from a minimum at about -5.3 eV in r²SCAN+rVV10, which lies below the bound molecule but wasn't counted as whole. A molecule that settles there is held more firmly, and may face higher barriers, than is given. Its binding on Si₂N₂O has these doubts. In r²SCAN+rVV10 the bound molecule closes the slab's gap, so part of an electron has probably moved between them, and the binding may depend more than usual on the cell and the functional."}, {"member": "amorphous Ta₂O₅ with 4.7 OH per nm²", "note": "By r²SCAN+rVV10, on Ru(0001) the precursor binds by 4.8 eV and stays, and is assumed to be taken up at every collision, which is an upper limit, as any barrier on its way in is left out. On Ta₂O₅ the precursor is taken up by reacting (O–H* + RuO₄ → O–RuO₃(OH)*), at under 10^-10 s⁻¹, or at about 10^-7 s⁻¹ if that product, which can fall back, is used up at once. On Ta₂O₅ that reaction may have an easier way than the one that is given, so the rate may be too low. Its calculated uptake is at least tenfold faster on Ru(0001) by all 3 methods. Its binding on Ru(0001) has these doubts. The search for poses also met a reacted state (RuO₄ → RuO₂* + O* + O*) at about -6.7 eV in r²SCAN+rVV10, below the bound molecule and every product on the surface that is given. No path to it is given, so the molecule may be held more firmly than these values and rates suggest. One of its paths starts from a minimum at about -5.3 eV in r²SCAN+rVV10, which lies below the bound molecule but wasn't counted as whole. A molecule that settles there is held more firmly, and may face higher barriers, than is given. Its reaction on Ta₂O₅ has these doubts. A path with a saddle 0.24 eV lower was passed over, for its poorer product or its other stages."}, {"member": "amorphous TiO₂ with 4.1 OH per nm²", "note": "By r²SCAN+rVV10, on Ru(0001) the precursor binds by 4.8 eV and stays, and is assumed to be taken up at every collision, which is an upper limit, as any barrier on its way in is left out. On TiO₂ the precursor is taken up by reacting (O–H* + RuO₄ → O–RuO₃(OH)*), at under 10^-10 s⁻¹, or at about 10^-6 s⁻¹ if that product, which can fall back, is used up at once. Its calculated uptake is at least tenfold faster on Ru(0001) by all 3 methods. Its binding on Ru(0001) has these doubts. The search for poses also met a reacted state (RuO₄ → RuO₂* + O* + O*) at about -6.7 eV in r²SCAN+rVV10, below the bound molecule and every product on the surface that is given. No path to it is given, so the molecule may be held more firmly than these values and rates suggest. One of its paths starts from a minimum at about -5.3 eV in r²SCAN+rVV10, which lies below the bound molecule but wasn't counted as whole. A molecule that settles there is held more firmly, and may face higher barriers, than is given. Its binding on TiO₂ has these doubts. D3's coefficients for Ru switch near these structures, by a step of about 0.08 eV for each such atom, so HSE06-D3(BJ)'s values are less sure."}, {"member": "bare amorphous Al₂O₃", "note": "By r²SCAN+rVV10, on Ru(0001) the precursor binds by 4.8 eV and stays, and is assumed to be taken up at every collision, which is an upper limit, as any barrier on its way in is left out. On bare Al₂O₃ the precursor soon desorbs, and has no reaction, as far as our few DFT runs show, that leaves its central atom there. Its binding on Ru(0001) has these doubts. The search for poses also met a reacted state (RuO₄ → RuO₂* + O* + O*) at about -6.7 eV in r²SCAN+rVV10, below the bound molecule and every product on the surface that is given. No path to it is given, so the molecule may be held more firmly than these values and rates suggest. One of its paths starts from a minimum at about -5.3 eV in r²SCAN+rVV10, which lies below the bound molecule but wasn't counted as whole. A molecule that settles there is held more firmly, and may face higher barriers, than is given."}, {"member": "bare amorphous HfO₂", "note": "By r²SCAN+rVV10, on Ru(0001) the precursor binds by 4.8 eV and stays, and is assumed to be taken up at every collision, which is an upper limit, as any barrier on its way in is left out. On bare HfO₂ the precursor soon desorbs, and has no reaction, as far as our few DFT runs show, that leaves its central atom there. Its binding on Ru(0001) has these doubts. The search for poses also met a reacted state (RuO₄ → RuO₂* + O* + O*) at about -6.7 eV in r²SCAN+rVV10, below the bound molecule and every product on the surface that is given. No path to it is given, so the molecule may be held more firmly than these values and rates suggest. One of its paths starts from a minimum at about -5.3 eV in r²SCAN+rVV10, which lies below the bound molecule but wasn't counted as whole. A molecule that settles there is held more firmly, and may face higher barriers, than is given."}, {"member": "chlorinated monoclinic HfO₂(-111), with 2.3 terminal Cl and 6.9 bridging Cl per nm²", "note": "By r²SCAN+rVV10, on Ru(0001) the precursor binds by 4.8 eV and stays, and is assumed to be taken up at every collision, which is an upper limit, as any barrier on its way in is left out. On chlorinated HfO₂ the precursor is taken up by reacting (Cl* + RuO₄ → RuO₄Cl*, bound by one of its O in the place of that Cl), at under 10^-10 s⁻¹, or at about 10^-8 s⁻¹ if that product, which can fall back, is used up at once. Its calculated uptake is at least tenfold faster on Ru(0001) by all 3 methods. Its binding on Ru(0001) has these doubts. The search for poses also met a reacted state (RuO₄ → RuO₂* + O* + O*) at about -6.7 eV in r²SCAN+rVV10, below the bound molecule and every product on the surface that is given. No path to it is given, so the molecule may be held more firmly than these values and rates suggest. One of its paths starts from a minimum at about -5.3 eV in r²SCAN+rVV10, which lies below the bound molecule but wasn't counted as whole. A molecule that settles there is held more firmly, and may face higher barriers, than is given."}, {"member": "dried amorphous SiO₂, with strained, exposed Si and 1.4 free OH per nm²", "note": "By r²SCAN+rVV10, on Ru(0001) the precursor binds by 4.8 eV and stays, and is assumed to be taken up at every collision, which is an upper limit, as any barrier on its way in is left out. On dried SiO₂ the precursor is taken up by reacting (RuO₄ → RuO₄*, with its Ru=O added across a bond of the face's Si, which opens), at about 10^-4 s⁻¹, or at about 10^4 s⁻¹ if that product, which can fall back, is used up at once. On dried SiO₂ DFT didn't search for a barrier on the way to that path's start, so the rate may be too high. Its calculated uptake is left undecided between the two by all 3 methods. Its binding on Ru(0001) has these doubts. The search for poses also met a reacted state (RuO₄ → RuO₂* + O* + O*) at about -6.7 eV in r²SCAN+rVV10, below the bound molecule and every product on the surface that is given. No path to it is given, so the molecule may be held more firmly than these values and rates suggest. One of its paths starts from a minimum at about -5.3 eV in r²SCAN+rVV10, which lies below the bound molecule but wasn't counted as whole. A molecule that settles there is held more firmly, and may face higher barriers, than is given."}, {"member": "hydroxylated hexagonal La₂O₃(0001), with 10.0 OH per nm²", "note": "By r²SCAN+rVV10, on Ru(0001) the precursor binds by 4.8 eV and stays, and is assumed to be taken up at every collision, which is an upper limit, as any barrier on its way in is left out. On La₂O₃ the precursor is taken up by reacting (O–H* + RuO₄ → O–RuO₃(OH)* (one of its paths)), at about 10^-5 s⁻¹, or at about 10^4 s⁻¹ if the whole molecule, which fills most sites but leaves within a second, is used up at once. Its calculated uptake is left undecided between the two by r²SCAN+rVV10 and optB88-vdW, but at least tenfold faster on Ru(0001) by rev-vdW-DF2. Its binding on Ru(0001) has these doubts. The search for poses also met a reacted state (RuO₄ → RuO₂* + O* + O*) at about -6.7 eV in r²SCAN+rVV10, below the bound molecule and every product on the surface that is given. No path to it is given, so the molecule may be held more firmly than these values and rates suggest. One of its paths starts from a minimum at about -5.3 eV in r²SCAN+rVV10, which lies below the bound molecule but wasn't counted as whole. A molecule that settles there is held more firmly, and may face higher barriers, than is given. Its binding on La₂O₃ has these doubts. In r²SCAN+rVV10 both the bound molecule and the face have gained spin, so an electron has probably moved between them, and the binding includes that. The program warned of the electronic state or energy of the bound molecule (changed order). Its reaction on La₂O₃ has these doubts. Its reaction energy is that of a lower form of the product, to which no way was calculated."}, {"member": "hydroxylated monoclinic HfO₂(-111), with 2.3 terminal OH and 2.3 bridging OH per nm²", "note": "By r²SCAN+rVV10, on Ru(0001) the precursor binds by 4.8 eV and stays, and is assumed to be taken up at every collision, which is an upper limit, as any barrier on its way in is left out. On crystalline HfO₂ the precursor is taken up by reacting (O–H* + RuO₄ → O–RuO₃(OH)*), at about 10^-4 s⁻¹, or at about 10^4 s⁻¹ if the whole molecule, which fills most sites but leaves within a second, is used up at once. On crystalline HfO₂ that reaction may have an easier way than the one that is given, so the rate may be too low. Its calculated uptake is left undecided between the two by r²SCAN+rVV10, but at least tenfold faster on Ru(0001) by rev-vdW-DF2 and optB88-vdW. Its binding on Ru(0001) has these doubts. The search for poses also met a reacted state (RuO₄ → RuO₂* + O* + O*) at about -6.7 eV in r²SCAN+rVV10, below the bound molecule and every product on the surface that is given. No path to it is given, so the molecule may be held more firmly than these values and rates suggest. One of its paths starts from a minimum at about -5.3 eV in r²SCAN+rVV10, which lies below the bound molecule but wasn't counted as whole. A molecule that settles there is held more firmly, and may face higher barriers, than is given. Its reaction on crystalline HfO₂ has these doubts. Bonds changed as its surface was relaxed, so that may differ from its description. A path with a saddle 0.14 eV lower was passed over, for its poorer product or its other stages."}, {"member": "hydroxylated monoclinic ZrO₂(-111), with 4.5 bridging OH per nm²", "note": "By r²SCAN+rVV10, on Ru(0001) the precursor binds by 4.8 eV and stays, and is assumed to be taken up at every collision, which is an upper limit, as any barrier on its way in is left out. On ZrO₂ the precursor is taken up by reacting (O–H* + RuO₄ → O–RuO₃(OH)*), at about 10^-2 s⁻¹, or at about 10^4 s⁻¹ if that product, which can fall back, is used up at once. Its calculated uptake is left undecided between the two by r²SCAN+rVV10, but at least tenfold faster on Ru(0001) by rev-vdW-DF2 and optB88-vdW. Its binding on Ru(0001) has these doubts. The search for poses also met a reacted state (RuO₄ → RuO₂* + O* + O*) at about -6.7 eV in r²SCAN+rVV10, below the bound molecule and every product on the surface that is given. No path to it is given, so the molecule may be held more firmly than these values and rates suggest. One of its paths starts from a minimum at about -5.3 eV in r²SCAN+rVV10, which lies below the bound molecule but wasn't counted as whole. A molecule that settles there is held more firmly, and may face higher barriers, than is given. Its binding on ZrO₂ has these doubts. The face has rearranged under the bound molecule, in that 1 of its Zr–O bonds parted. The binding includes that, and no barrier to it was searched for."}, {"member": "hydroxylated rutile SnO₂(110), with 4.7 terminal OH and 4.7 bridging OH per nm²", "note": "By r²SCAN+rVV10, on Ru(0001) the precursor binds by 4.8 eV and stays, and is assumed to be taken up at every collision, which is an upper limit, as any barrier on its way in is left out. On SnO₂ the precursor is taken up by reacting (O–H* + RuO₄ → O–RuO₃(OH)*), at under 10^-10 s⁻¹, or at about 10^-6 s⁻¹ if that product, which can fall back, is used up at once. Its calculated uptake is at least tenfold faster on Ru(0001) by all 3 methods. Its binding on Ru(0001) has these doubts. The search for poses also met a reacted state (RuO₄ → RuO₂* + O* + O*) at about -6.7 eV in r²SCAN+rVV10, below the bound molecule and every product on the surface that is given. No path to it is given, so the molecule may be held more firmly than these values and rates suggest. One of its paths starts from a minimum at about -5.3 eV in r²SCAN+rVV10, which lies below the bound molecule but wasn't counted as whole. A molecule that settles there is held more firmly, and may face higher barriers, than is given. Its binding on SnO₂ has these doubts. D3's coefficients for Ru switch near these structures, by a step of about 0.08 eV for each such atom, so HSE06-D3(BJ)'s values are less sure. Its reaction on SnO₂ has these doubts. A neighbouring proton served, and at the path's end its group hasn't got the reacting group's own in return. Its product is only a shoulder just past the saddle, and no settled form of it was found."}, {"member": "hydroxylated wurtzite ZnO(0001), with 5.6 bridging OH per nm²", "note": "By r²SCAN+rVV10, on Ru(0001) the precursor binds by 4.8 eV and stays, and is assumed to be taken up at every collision, which is an upper limit, as any barrier on its way in is left out. On ZnO the precursor is taken up by reacting (O–H* + RuO₄ → O–RuO₃(OH)*), at about 10^-2 s⁻¹, or at about 10^4 s⁻¹ if that product, which can fall back, is used up at once. On ZnO that reaction may have an easier way than the one that is given, so the rate may be too low. Its calculated uptake is left undecided between the two by all 3 methods. Its binding on Ru(0001) has these doubts. The search for poses also met a reacted state (RuO₄ → RuO₂* + O* + O*) at about -6.7 eV in r²SCAN+rVV10, below the bound molecule and every product on the surface that is given. No path to it is given, so the molecule may be held more firmly than these values and rates suggest. One of its paths starts from a minimum at about -5.3 eV in r²SCAN+rVV10, which lies below the bound molecule but wasn't counted as whole. A molecule that settles there is held more firmly, and may face higher barriers, than is given. Its binding on ZnO has these doubts. The face has rearranged under the bound molecule, in that 4 of its Zn–O bonds parted. The binding includes that, and no barrier to it was searched for. Its reaction on ZnO has these doubts. In its product's settled form a further bond (Ru–O) is 30% longer than in the gas, and so has all but parted. Its reaction energy is that of a lower form of the product, to which no way was calculated."}, {"member": "methylated amorphous SiO₂ (a model of SiOCH), with 2.8 Si–CH₃ and 1.4 OH per nm²", "note": "By r²SCAN+rVV10, on Ru(0001) the precursor binds by 4.8 eV and stays, and is assumed to be taken up at every collision, which is an upper limit, as any barrier on its way in is left out. On SiOCH the precursor is taken up by reacting (C–H* + RuO₄ → C–(RuO₄·H)*), at about 10^-7 s⁻¹. On SiOCH a reaction whose path wasn't found could be faster. Its calculated uptake is at least tenfold faster on Ru(0001) by all 3 methods. Its binding on Ru(0001) has these doubts. The search for poses also met a reacted state (RuO₄ → RuO₂* + O* + O*) at about -6.7 eV in r²SCAN+rVV10, below the bound molecule and every product on the surface that is given. No path to it is given, so the molecule may be held more firmly than these values and rates suggest. One of its paths starts from a minimum at about -5.3 eV in r²SCAN+rVV10, which lies below the bound molecule but wasn't counted as whole. A molecule that settles there is held more firmly, and may face higher barriers, than is given. Its binding on SiOCH has these doubts. The search for poses also met a reacted state at about -1.7 eV in r²SCAN+rVV10, below the bound molecule and every product on the surface that is given. No path to it is given, so the molecule may be held more firmly than these values and rates suggest. Its reaction on SiOCH has these doubts. Its reaction energy is that of a lower form of the product, to which no way was calculated.", "r²SCAN+rVV10": 11.5, "rev-vdW-DF2": 11.9, "optB88-vdW": 10.5}, {"member": "α-cristobalite SiO₂(101) with 4.9 Cl per nm²", "note": "By r²SCAN+rVV10, on Ru(0001) the precursor binds by 4.8 eV and stays, and is assumed to be taken up at every collision, which is an upper limit, as any barrier on its way in is left out. On chlorinated cristobalite the precursor is taken up by reacting (Cl* + RuO₄ → RuO₄Cl*, bound by one of its O in the place of that Cl), at under 10^-10 s⁻¹, or at about 10^-10 s⁻¹ if that product, which can fall back, is used up at once. Its calculated uptake is at least tenfold faster on Ru(0001) by all 3 methods. Its binding on Ru(0001) has these doubts. The search for poses also met a reacted state (RuO₄ → RuO₂* + O* + O*) at about -6.7 eV in r²SCAN+rVV10, below the bound molecule and every product on the surface that is given. No path to it is given, so the molecule may be held more firmly than these values and rates suggest. One of its paths starts from a minimum at about -5.3 eV in r²SCAN+rVV10, which lies below the bound molecule but wasn't counted as whole. A molecule that settles there is held more firmly, and may face higher barriers, than is given."}, {"member": "α-cristobalite SiO₂(101) with 4.9 NH₂ per nm²", "note": "By r²SCAN+rVV10, on Ru(0001) the precursor binds by 4.8 eV and stays, and is assumed to be taken up at every collision, which is an upper limit, as any barrier on its way in is left out. On aminated cristobalite the precursor is taken up by reacting (N–H* + RuO₄ → N–RuO₃(OH)*), at under 10^-10 s⁻¹, or at about 10^-8 s⁻¹ if that product, which can fall back, is used up at once. Its calculated uptake is at least tenfold faster on Ru(0001) by all 3 methods. Its binding on Ru(0001) has these doubts. The search for poses also met a reacted state (RuO₄ → RuO₂* + O* + O*) at about -6.7 eV in r²SCAN+rVV10, below the bound molecule and every product on the surface that is given. No path to it is given, so the molecule may be held more firmly than these values and rates suggest. One of its paths starts from a minimum at about -5.3 eV in r²SCAN+rVV10, which lies below the bound molecule but wasn't counted as whole. A molecule that settles there is held more firmly, and may face higher barriers, than is given. Its reaction on aminated cristobalite has these doubts. Its reaction energy is that of a lower form of the product, to which no way was calculated."}, {"member": "α-cristobalite SiO₂(101) with 4.9 OCH₃ per nm²", "note": "By r²SCAN+rVV10, on Ru(0001) the precursor binds by 4.8 eV and stays, and is assumed to be taken up at every collision, which is an upper limit, as any barrier on its way in is left out. On methoxylated cristobalite the precursor is taken up by reacting (C–H* + RuO₄ → C–(RuO₄·H)*), at about 10^-4 s⁻¹. Its calculated uptake is at least tenfold faster on Ru(0001) by all 3 methods. Its binding on Ru(0001) has these doubts. The search for poses also met a reacted state (RuO₄ → RuO₂* + O* + O*) at about -6.7 eV in r²SCAN+rVV10, below the bound molecule and every product on the surface that is given. No path to it is given, so the molecule may be held more firmly than these values and rates suggest. One of its paths starts from a minimum at about -5.3 eV in r²SCAN+rVV10, which lies below the bound molecule but wasn't counted as whole. A molecule that settles there is held more firmly, and may face higher barriers, than is given. Its binding on methoxylated cristobalite has these doubts. D3's coefficients for Ru switch near these structures, by a step of about 0.09 eV for each such atom, so HSE06-D3(BJ)'s values are less sure. Its reaction on methoxylated cristobalite has these doubts. Its reaction energy is that of a lower form of the product, to which no way was calculated.", "r²SCAN+rVV10": 8.4, "rev-vdW-DF2": 9.7, "optB88-vdW": 8.3}, {"member": "α-cristobalite SiO₂(101) with 4.9 Si–H per nm²", "note": "By r²SCAN+rVV10, on Ru(0001) the precursor binds by 4.8 eV and stays, and is assumed to be taken up at every collision, which is an upper limit, as any barrier on its way in is left out. On H-terminated cristobalite the precursor is taken up by reacting (Si–H* + RuO₄ → Si–(RuO₄·H)*), at about 10^0 s⁻¹. On H-terminated cristobalite a reaction whose path wasn't found could be faster. Its calculated uptake is at least tenfold faster on Ru(0001) by all 3 methods. Its binding on Ru(0001) has these doubts. The search for poses also met a reacted state (RuO₄ → RuO₂* + O* + O*) at about -6.7 eV in r²SCAN+rVV10, below the bound molecule and every product on the surface that is given. No path to it is given, so the molecule may be held more firmly than these values and rates suggest. One of its paths starts from a minimum at about -5.3 eV in r²SCAN+rVV10, which lies below the bound molecule but wasn't counted as whole. A molecule that settles there is held more firmly, and may face higher barriers, than is given. Its binding on H-terminated cristobalite has these doubts. The search for poses also met a reacted state (RuO₄ → RuO₄(H₂)*, with what it took from the face in brackets) at about -4.9 eV in r²SCAN+rVV10, below the bound molecule and every product on the surface that is given. No path to it is given, so the molecule may be held more firmly than these values and rates suggest.", "r²SCAN+rVV10": 4.8, "rev-vdW-DF2": 5.1, "optB88-vdW": 4.3}, {"member": "α-cristobalite SiO₂(101) with 4.9 single silanols per nm²", "note": "By r²SCAN+rVV10, on Ru(0001) the precursor binds by 4.8 eV and stays, and is assumed to be taken up at every collision, which is an upper limit, as any barrier on its way in is left out. On hydroxylated cristobalite the precursor is taken up by reacting (O–H* + RuO₄ → O–RuO₃(OH)*), at under 10^-10 s⁻¹, or at about 10^-7 s⁻¹ if that product, which can fall back, is used up at once. Its calculated uptake is at least tenfold faster on Ru(0001) by all 3 methods. Its binding on Ru(0001) has these doubts. The search for poses also met a reacted state (RuO₄ → RuO₂* + O* + O*) at about -6.7 eV in r²SCAN+rVV10, below the bound molecule and every product on the surface that is given. No path to it is given, so the molecule may be held more firmly than these values and rates suggest. One of its paths starts from a minimum at about -5.3 eV in r²SCAN+rVV10, which lies below the bound molecule but wasn't counted as whole. A molecule that settles there is held more firmly, and may face higher barriers, than is given."}, {"member": "β-Si₃N₄(0001) with 6.0 Cl and 6.0 NH per nm²", "note": "By r²SCAN+rVV10, on Ru(0001) the precursor binds by 4.8 eV and stays, and is assumed to be taken up at every collision, which is an upper limit, as any barrier on its way in is left out. On chlorinated Si₃N₄ the precursor is taken up by reacting (Cl* + RuO₄ → RuO₄Cl*, bound by one of its O in the place of that Cl), at under 10^-10 s⁻¹. On chlorinated Si₃N₄ that reaction may have an easier way than the one that is given, so the rate may be too low. Its calculated uptake is at least tenfold faster on Ru(0001) by all 3 methods. Its binding on Ru(0001) has these doubts. The search for poses also met a reacted state (RuO₄ → RuO₂* + O* + O*) at about -6.7 eV in r²SCAN+rVV10, below the bound molecule and every product on the surface that is given. No path to it is given, so the molecule may be held more firmly than these values and rates suggest. One of its paths starts from a minimum at about -5.3 eV in r²SCAN+rVV10, which lies below the bound molecule but wasn't counted as whole. A molecule that settles there is held more firmly, and may face higher barriers, than is given. Its reaction on chlorinated Si₃N₄ has these doubts. A path with a saddle 0.21 eV lower was passed over, for its poorer product or its other stages.", "r²SCAN+rVV10": 18.9, "rev-vdW-DF2": 19.4, "optB88-vdW": 18.0}, {"member": "β-Si₃N₄(0001) with 6.0 OH and 6.0 NH per nm²", "note": "By r²SCAN+rVV10, on Ru(0001) the precursor binds by 4.8 eV and stays, and is assumed to be taken up at every collision, which is an upper limit, as any barrier on its way in is left out. On hydroxylated Si₃N₄ the precursor is taken up by reacting (O–H* + RuO₄ → O–RuO₃(OH)*), at under 10^-10 s⁻¹, or at about 10^-7 s⁻¹ if that product, which can fall back, is used up at once. Its calculated uptake is at least tenfold faster on Ru(0001) by all 3 methods. Its binding on Ru(0001) has these doubts. The search for poses also met a reacted state (RuO₄ → RuO₂* + O* + O*) at about -6.7 eV in r²SCAN+rVV10, below the bound molecule and every product on the surface that is given. No path to it is given, so the molecule may be held more firmly than these values and rates suggest. One of its paths starts from a minimum at about -5.3 eV in r²SCAN+rVV10, which lies below the bound molecule but wasn't counted as whole. A molecule that settles there is held more firmly, and may face higher barriers, than is given. Its reaction on hydroxylated Si₃N₄ has these doubts. Its reaction energy is that of a lower form of the product, to which no way was calculated."}, {"member": "β-Si₃N₄(0001) with 6.0 Si–H and 6.0 NH per nm²", "note": "By r²SCAN+rVV10, on Ru(0001) the precursor binds by 4.8 eV and stays, and is assumed to be taken up at every collision, which is an upper limit, as any barrier on its way in is left out. On H-terminated Si₃N₄ the precursor is taken up by reacting (Si–H* + RuO₄ → Si–(RuO₄·H)*), at about 10^3 s⁻¹. Its calculated uptake is at least tenfold faster on Ru(0001) by all 3 methods. It's over 1 s⁻¹ on both by all 3 methods. Its binding on Ru(0001) has these doubts. The search for poses also met a reacted state (RuO₄ → RuO₂* + O* + O*) at about -6.7 eV in r²SCAN+rVV10, below the bound molecule and every product on the surface that is given. No path to it is given, so the molecule may be held more firmly than these values and rates suggest. One of its paths starts from a minimum at about -5.3 eV in r²SCAN+rVV10, which lies below the bound molecule but wasn't counted as whole. A molecule that settles there is held more firmly, and may face higher barriers, than is given. Its binding on H-terminated Si₃N₄ has these doubts. In r²SCAN+rVV10 the bound molecule closes the slab's gap, so part of an electron has probably moved between them, and the binding may depend more than usual on the cell and the functional. D3's coefficients for Ru switch near these structures, by a step of about 0.09 eV for each such atom, so HSE06-D3(BJ)'s values are less sure. Its reaction on H-terminated Si₃N₄ has these doubts. Its reaction energy is that of a lower form of the product, to which no way was calculated.", "r²SCAN+rVV10": 1.7, "rev-vdW-DF2": 1.8, "optB88-vdW": 1.1}]}, {"quantity": "the precursor's binding energy on the first clean surface less that on the second, in eV, which is negative where the first binds it more strongly", "methods_and_checks": ["Plane-wave PAW DFT, on periodic slabs. Learned potentials quenched any glass and proposed the poses and paths, and r²SCAN+rVV10 refined the lowest, so it gives the structures, bond lengths and charges. The other functionals' energies are single points on those structures, with hybrids only where the slab has a gap. A lower pose or path may exist, and only a few sorts of first reaction were searched. This method's transition states missed our check against measurements: r²SCAN+rVV10 put 18 of 19, mostly of small molecules on silicon and metals, lower against the gas than experiments do, and was off by 0.38 eV on average (76% of their mean size, or 3.7 decades in a rate at 250 °C), and rev-vdW-DF2 by 0.30 eV (59%). A second check judged r²SCAN+rVV10's mean errors by pass marks that we fixed beforehand. Its measurements are mostly of small molecules, and its desorptions mostly of weakly bound ones, near 200 K. The 55 free-energy barriers to desorption from metals were 22% off, mostly too high, which passes, but is no better than guessing one value for all (rev-vdW-DF2 was 30% off, mostly too low, and misses). Without Au and Ag r²SCAN+rVV10's error is 32%, which would miss. The 31 on bare oxides and graphite were 18% off, which passes (rev-vdW-DF2 was 29% off, and misses). The 20 prefactors of desorption were 1.5 decades off, mostly too high, which only just passes, but is no better than guessing one value for all. The 16 free-energy barriers to a first reaction on metals were 26% off, mostly too low, which misses (rev-vdW-DF2 was 26% off, mostly too low, and misses). The 14 free-energy barriers to a layer's decomposition on metals were 51% off, mostly too high, which misses, and is no better than guessing one value for all (rev-vdW-DF2 was 50% off, and misses). The worst was four times too high, in a perfect layer that left its fragments no free site, and 3 more layers gave no value. The 10 chances that a precursor reacts at a collision were 4.2 decades off, too high in 8, which misses, and is no better than guessing one value for all (rev-vdW-DF2 was 4.0 decades off, too high in 8, and misses). About half of those references are our estimates from the dose that saturates a face, whereas the calculation is for its best site. The 12 chances that H₂ or CH₄ reacts at a collision with a metal were 1.6 decades off, too high in 12, which passes (rev-vdW-DF2 was 1.0 decades off, too high in 10, and passes). The 43 full layers' densities were 27% off, which misses. On metals the outcome was right for 42 of 43 molecules that react on heating, and 18 of 27 that leave whole, which misses. Another 5 of its slowest cases hadn't ended. No rate was checked for a precursor of Mo, Ru or Hf, on a native oxide, or for any precursor on a layer. These are calculated steps on ideal slabs, and no forecast of whether or where a film grows, even where the methods agree. A rule that we built on such steps called 22 of 50 published cases of selective deposition rightly (44%), where always saying “no selectivity” gets 25."], "members": [{"member": "4H-SiC(0001), with one H on each top Si atom", "note": "Its binding on Ru(0001) has these doubts. The search for poses also met a reacted state (RuO₄ → RuO₂* + O* + O*) at about -6.7 eV in r²SCAN+rVV10, below the bound molecule and every product on the surface that is given. No path to it is given, so the molecule may be held more firmly than these values and rates suggest. One of its paths starts from a minimum at about -5.3 eV in r²SCAN+rVV10, which lies below the bound molecule but wasn't counted as whole. A molecule that settles there is held more firmly, and may face higher barriers, than is given.", "r²SCAN+rVV10": -4.48, "rev-vdW-DF2": -3.85, "optB88-vdW": -3.82}, {"member": "4H-SiC(0001), with one OH on each top Si atom", "note": "Its binding on Ru(0001) has these doubts. The search for poses also met a reacted state (RuO₄ → RuO₂* + O* + O*) at about -6.7 eV in r²SCAN+rVV10, below the bound molecule and every product on the surface that is given. No path to it is given, so the molecule may be held more firmly than these values and rates suggest. One of its paths starts from a minimum at about -5.3 eV in r²SCAN+rVV10, which lies below the bound molecule but wasn't counted as whole. A molecule that settles there is held more firmly, and may face higher barriers, than is given. Its binding on hydroxylated SiC has these doubts. In r²SCAN+rVV10 the bound molecule closes the slab's gap, so part of an electron has probably moved between them, and the binding may depend more than usual on the cell and the functional.", "r²SCAN+rVV10": -4.37, "rev-vdW-DF2": -3.81, "optB88-vdW": -3.75}, {"member": "AlN(0001), with NH₂ on three in four of the top Al atoms and NH₃ on the rest", "note": "Its binding on Ru(0001) has these doubts. The search for poses also met a reacted state (RuO₄ → RuO₂* + O* + O*) at about -6.7 eV in r²SCAN+rVV10, below the bound molecule and every product on the surface that is given. No path to it is given, so the molecule may be held more firmly than these values and rates suggest. One of its paths starts from a minimum at about -5.3 eV in r²SCAN+rVV10, which lies below the bound molecule but wasn't counted as whole. A molecule that settles there is held more firmly, and may face higher barriers, than is given.", "r²SCAN+rVV10": -4.27, "rev-vdW-DF2": -3.69, "optB88-vdW": -3.61}, {"member": "GaN(0001), with OH on three in four of the top Ga atoms and H₂O on the rest", "note": "Its binding on Ru(0001) has these doubts. The search for poses also met a reacted state (RuO₄ → RuO₂* + O* + O*) at about -6.7 eV in r²SCAN+rVV10, below the bound molecule and every product on the surface that is given. No path to it is given, so the molecule may be held more firmly than these values and rates suggest. One of its paths starts from a minimum at about -5.3 eV in r²SCAN+rVV10, which lies below the bound molecule but wasn't counted as whole. A molecule that settles there is held more firmly, and may face higher barriers, than is given.", "r²SCAN+rVV10": -4.3, "rev-vdW-DF2": -3.77, "optB88-vdW": -3.7}, {"member": "aminated monoclinic HfO₂(001), with 3.8 bridging NH₂ and 3.8 bridging OH per nm²", "note": "Its binding on Ru(0001) has these doubts. The search for poses also met a reacted state (RuO₄ → RuO₂* + O* + O*) at about -6.7 eV in r²SCAN+rVV10, below the bound molecule and every product on the surface that is given. No path to it is given, so the molecule may be held more firmly than these values and rates suggest. One of its paths starts from a minimum at about -5.3 eV in r²SCAN+rVV10, which lies below the bound molecule but wasn't counted as whole. A molecule that settles there is held more firmly, and may face higher barriers, than is given. Its binding on nitrided HfO₂ has these doubts. The face has rearranged under the bound molecule, in that 1 of its Hf–N bonds parted. The binding includes that, and no barrier to it was searched for.", "r²SCAN+rVV10": -3.82, "rev-vdW-DF2": -3.41, "optB88-vdW": -3.29}, {"member": "amorphous Al₂O₃ with 7.2 F per nm²", "note": "Its binding on Ru(0001) has these doubts. The search for poses also met a reacted state (RuO₄ → RuO₂* + O* + O*) at about -6.7 eV in r²SCAN+rVV10, below the bound molecule and every product on the surface that is given. No path to it is given, so the molecule may be held more firmly than these values and rates suggest. One of its paths starts from a minimum at about -5.3 eV in r²SCAN+rVV10, which lies below the bound molecule but wasn't counted as whole. A molecule that settles there is held more firmly, and may face higher barriers, than is given.", "r²SCAN+rVV10": -3.82, "rev-vdW-DF2": -3.33, "optB88-vdW": -3.25}, {"member": "amorphous Al₂O₃ with 7.2 OH per nm²", "note": "Its binding on Ru(0001) has these doubts. The search for poses also met a reacted state (RuO₄ → RuO₂* + O* + O*) at about -6.7 eV in r²SCAN+rVV10, below the bound molecule and every product on the surface that is given. No path to it is given, so the molecule may be held more firmly than these values and rates suggest. One of its paths starts from a minimum at about -5.3 eV in r²SCAN+rVV10, which lies below the bound molecule but wasn't counted as whole. A molecule that settles there is held more firmly, and may face higher barriers, than is given. Its binding on Al₂O₃ has these doubts. One of the face's protons moved to, or well towards, another atom under the bound molecule. The binding includes that, and no barrier to it was searched for. D3's coefficients for Ru switch near these structures, by a step of about 0.09 eV for each such atom, so HSE06-D3(BJ)'s values are less sure.", "r²SCAN+rVV10": -3.8, "rev-vdW-DF2": -3.38, "optB88-vdW": -3.27}, {"member": "amorphous HfO₂ with 6.7 F per nm²", "note": "Its binding on Ru(0001) has these doubts. The search for poses also met a reacted state (RuO₄ → RuO₂* + O* + O*) at about -6.7 eV in r²SCAN+rVV10, below the bound molecule and every product on the surface that is given. No path to it is given, so the molecule may be held more firmly than these values and rates suggest. One of its paths starts from a minimum at about -5.3 eV in r²SCAN+rVV10, which lies below the bound molecule but wasn't counted as whole. A molecule that settles there is held more firmly, and may face higher barriers, than is given.", "r²SCAN+rVV10": -3.71, "rev-vdW-DF2": -3.33, "optB88-vdW": -3.18}, {"member": "amorphous HfO₂ with 6.7 OH per nm²", "note": "Its binding on Ru(0001) has these doubts. The search for poses also met a reacted state (RuO₄ → RuO₂* + O* + O*) at about -6.7 eV in r²SCAN+rVV10, below the bound molecule and every product on the surface that is given. No path to it is given, so the molecule may be held more firmly than these values and rates suggest. One of its paths starts from a minimum at about -5.3 eV in r²SCAN+rVV10, which lies below the bound molecule but wasn't counted as whole. A molecule that settles there is held more firmly, and may face higher barriers, than is given. Its binding on HfO₂ has these doubts. The single point of the bound molecule has a force of 0.14 eV/Å, where the run that made its structure had 0.03.", "r²SCAN+rVV10": -3.86, "rev-vdW-DF2": -3.43, "optB88-vdW": -3.3}, {"member": "amorphous InGaZnO₄ with 6.9 OH per nm²", "note": "Its binding on Ru(0001) has these doubts. The search for poses also met a reacted state (RuO₄ → RuO₂* + O* + O*) at about -6.7 eV in r²SCAN+rVV10, below the bound molecule and every product on the surface that is given. No path to it is given, so the molecule may be held more firmly than these values and rates suggest. One of its paths starts from a minimum at about -5.3 eV in r²SCAN+rVV10, which lies below the bound molecule but wasn't counted as whole. A molecule that settles there is held more firmly, and may face higher barriers, than is given. Its binding on InGaZnO₄ has these doubts. D3's coefficients for Ru switch near these structures, by a step of about 0.09 eV for each such atom, so HSE06-D3(BJ)'s values are less sure.", "r²SCAN+rVV10": -3.85, "rev-vdW-DF2": -3.45, "optB88-vdW": -3.32}, {"member": "amorphous SiO₂ with 4.1 F per nm²", "note": "Its binding on Ru(0001) has these doubts. The search for poses also met a reacted state (RuO₄ → RuO₂* + O* + O*) at about -6.7 eV in r²SCAN+rVV10, below the bound molecule and every product on the surface that is given. No path to it is given, so the molecule may be held more firmly than these values and rates suggest. One of its paths starts from a minimum at about -5.3 eV in r²SCAN+rVV10, which lies below the bound molecule but wasn't counted as whole. A molecule that settles there is held more firmly, and may face higher barriers, than is given.", "r²SCAN+rVV10": -4.25, "rev-vdW-DF2": -3.69, "optB88-vdW": -3.55}, {"member": "amorphous SiO₂ with 4.1 OH per nm²", "note": "Its binding on Ru(0001) has these doubts. The search for poses also met a reacted state (RuO₄ → RuO₂* + O* + O*) at about -6.7 eV in r²SCAN+rVV10, below the bound molecule and every product on the surface that is given. No path to it is given, so the molecule may be held more firmly than these values and rates suggest. One of its paths starts from a minimum at about -5.3 eV in r²SCAN+rVV10, which lies below the bound molecule but wasn't counted as whole. A molecule that settles there is held more firmly, and may face higher barriers, than is given.", "r²SCAN+rVV10": -4.12, "rev-vdW-DF2": -3.59, "optB88-vdW": -3.45}, {"member": "amorphous SiO₂ with 4.1 Si–CH₃ per nm²", "note": "Its binding on Ru(0001) has these doubts. The search for poses also met a reacted state (RuO₄ → RuO₂* + O* + O*) at about -6.7 eV in r²SCAN+rVV10, below the bound molecule and every product on the surface that is given. No path to it is given, so the molecule may be held more firmly than these values and rates suggest. One of its paths starts from a minimum at about -5.3 eV in r²SCAN+rVV10, which lies below the bound molecule but wasn't counted as whole. A molecule that settles there is held more firmly, and may face higher barriers, than is given. Its binding on methylated SiO₂ has these doubts. The search for poses also met a reacted state (RuO₄ → RuO₄(CH₃)*, with what it took from the face in brackets) at about -2.4 eV in r²SCAN+rVV10, below the bound molecule and every product on the surface that is given. No path to it is given, so the molecule may be held more firmly than these values and rates suggest.", "r²SCAN+rVV10": -4.21, "rev-vdW-DF2": -3.66, "optB88-vdW": -3.5}, {"member": "amorphous Si₂N₂O with 1.7 NH₂, 3.4 OH and 3.4 NH per nm²", "note": "Its binding on Ru(0001) has these doubts. The search for poses also met a reacted state (RuO₄ → RuO₂* + O* + O*) at about -6.7 eV in r²SCAN+rVV10, below the bound molecule and every product on the surface that is given. No path to it is given, so the molecule may be held more firmly than these values and rates suggest. One of its paths starts from a minimum at about -5.3 eV in r²SCAN+rVV10, which lies below the bound molecule but wasn't counted as whole. A molecule that settles there is held more firmly, and may face higher barriers, than is given. Its binding on Si₂N₂O has these doubts. In r²SCAN+rVV10 the bound molecule closes the slab's gap, so part of an electron has probably moved between them, and the binding may depend more than usual on the cell and the functional.", "r²SCAN+rVV10": -4.19, "rev-vdW-DF2": -3.67, "optB88-vdW": -3.58}, {"member": "amorphous Ta₂O₅ with 4.7 OH per nm²", "note": "Its binding on Ru(0001) has these doubts. The search for poses also met a reacted state (RuO₄ → RuO₂* + O* + O*) at about -6.7 eV in r²SCAN+rVV10, below the bound molecule and every product on the surface that is given. No path to it is given, so the molecule may be held more firmly than these values and rates suggest. One of its paths starts from a minimum at about -5.3 eV in r²SCAN+rVV10, which lies below the bound molecule but wasn't counted as whole. A molecule that settles there is held more firmly, and may face higher barriers, than is given.", "r²SCAN+rVV10": -4.01, "rev-vdW-DF2": -3.56, "optB88-vdW": -3.41}, {"member": "amorphous TiO₂ with 4.1 OH per nm²", "note": "Its binding on Ru(0001) has these doubts. The search for poses also met a reacted state (RuO₄ → RuO₂* + O* + O*) at about -6.7 eV in r²SCAN+rVV10, below the bound molecule and every product on the surface that is given. No path to it is given, so the molecule may be held more firmly than these values and rates suggest. One of its paths starts from a minimum at about -5.3 eV in r²SCAN+rVV10, which lies below the bound molecule but wasn't counted as whole. A molecule that settles there is held more firmly, and may face higher barriers, than is given. Its binding on TiO₂ has these doubts. D3's coefficients for Ru switch near these structures, by a step of about 0.08 eV for each such atom, so HSE06-D3(BJ)'s values are less sure.", "r²SCAN+rVV10": -4.04, "rev-vdW-DF2": -3.63, "optB88-vdW": -3.55}, {"member": "bare amorphous Al₂O₃", "note": "Its binding on Ru(0001) has these doubts. The search for poses also met a reacted state (RuO₄ → RuO₂* + O* + O*) at about -6.7 eV in r²SCAN+rVV10, below the bound molecule and every product on the surface that is given. No path to it is given, so the molecule may be held more firmly than these values and rates suggest. One of its paths starts from a minimum at about -5.3 eV in r²SCAN+rVV10, which lies below the bound molecule but wasn't counted as whole. A molecule that settles there is held more firmly, and may face higher barriers, than is given.", "r²SCAN+rVV10": -3.13, "rev-vdW-DF2": -2.77, "optB88-vdW": -2.7}, {"member": "bare amorphous HfO₂", "note": "Its binding on Ru(0001) has these doubts. The search for poses also met a reacted state (RuO₄ → RuO₂* + O* + O*) at about -6.7 eV in r²SCAN+rVV10, below the bound molecule and every product on the surface that is given. No path to it is given, so the molecule may be held more firmly than these values and rates suggest. One of its paths starts from a minimum at about -5.3 eV in r²SCAN+rVV10, which lies below the bound molecule but wasn't counted as whole. A molecule that settles there is held more firmly, and may face higher barriers, than is given.", "r²SCAN+rVV10": -3.26, "rev-vdW-DF2": -2.92, "optB88-vdW": -2.82}, {"member": "chlorinated monoclinic HfO₂(-111), with 2.3 terminal Cl and 6.9 bridging Cl per nm²", "note": "Its binding on Ru(0001) has these doubts. The search for poses also met a reacted state (RuO₄ → RuO₂* + O* + O*) at about -6.7 eV in r²SCAN+rVV10, below the bound molecule and every product on the surface that is given. No path to it is given, so the molecule may be held more firmly than these values and rates suggest. One of its paths starts from a minimum at about -5.3 eV in r²SCAN+rVV10, which lies below the bound molecule but wasn't counted as whole. A molecule that settles there is held more firmly, and may face higher barriers, than is given.", "r²SCAN+rVV10": -4.39, "rev-vdW-DF2": -3.81, "optB88-vdW": -3.75}, {"member": "dried amorphous SiO₂, with strained, exposed Si and 1.4 free OH per nm²", "note": "Its binding on Ru(0001) has these doubts. The search for poses also met a reacted state (RuO₄ → RuO₂* + O* + O*) at about -6.7 eV in r²SCAN+rVV10, below the bound molecule and every product on the surface that is given. No path to it is given, so the molecule may be held more firmly than these values and rates suggest. One of its paths starts from a minimum at about -5.3 eV in r²SCAN+rVV10, which lies below the bound molecule but wasn't counted as whole. A molecule that settles there is held more firmly, and may face higher barriers, than is given.", "rev-vdW-DF2": -3.45, "optB88-vdW": -3.34}, {"member": "hydroxylated hexagonal La₂O₃(0001), with 10.0 OH per nm²", "note": "Its binding on Ru(0001) has these doubts. The search for poses also met a reacted state (RuO₄ → RuO₂* + O* + O*) at about -6.7 eV in r²SCAN+rVV10, below the bound molecule and every product on the surface that is given. No path to it is given, so the molecule may be held more firmly than these values and rates suggest. One of its paths starts from a minimum at about -5.3 eV in r²SCAN+rVV10, which lies below the bound molecule but wasn't counted as whole. A molecule that settles there is held more firmly, and may face higher barriers, than is given. Its binding on La₂O₃ has these doubts. In r²SCAN+rVV10 both the bound molecule and the face have gained spin, so an electron has probably moved between them, and the binding includes that. The program warned of the electronic state or energy of the bound molecule (changed order).", "r²SCAN+rVV10": -3.45, "rev-vdW-DF2": -3.28, "optB88-vdW": -3.12}, {"member": "hydroxylated monoclinic HfO₂(-111), with 2.3 terminal OH and 2.3 bridging OH per nm²", "note": "Its binding on Ru(0001) has these doubts. The search for poses also met a reacted state (RuO₄ → RuO₂* + O* + O*) at about -6.7 eV in r²SCAN+rVV10, below the bound molecule and every product on the surface that is given. No path to it is given, so the molecule may be held more firmly than these values and rates suggest. One of its paths starts from a minimum at about -5.3 eV in r²SCAN+rVV10, which lies below the bound molecule but wasn't counted as whole. A molecule that settles there is held more firmly, and may face higher barriers, than is given.", "r²SCAN+rVV10": -3.24, "rev-vdW-DF2": -3.01, "optB88-vdW": -2.92}, {"member": "hydroxylated monoclinic ZrO₂(-111), with 4.5 bridging OH per nm²", "note": "Its binding on Ru(0001) has these doubts. The search for poses also met a reacted state (RuO₄ → RuO₂* + O* + O*) at about -6.7 eV in r²SCAN+rVV10, below the bound molecule and every product on the surface that is given. No path to it is given, so the molecule may be held more firmly than these values and rates suggest. One of its paths starts from a minimum at about -5.3 eV in r²SCAN+rVV10, which lies below the bound molecule but wasn't counted as whole. A molecule that settles there is held more firmly, and may face higher barriers, than is given. Its binding on ZrO₂ has these doubts. The face has rearranged under the bound molecule, in that 1 of its Zr–O bonds parted. The binding includes that, and no barrier to it was searched for.", "r²SCAN+rVV10": -3.32, "rev-vdW-DF2": -3.0, "optB88-vdW": -2.92}, {"member": "hydroxylated rutile SnO₂(110), with 4.7 terminal OH and 4.7 bridging OH per nm²", "note": "Its binding on Ru(0001) has these doubts. The search for poses also met a reacted state (RuO₄ → RuO₂* + O* + O*) at about -6.7 eV in r²SCAN+rVV10, below the bound molecule and every product on the surface that is given. No path to it is given, so the molecule may be held more firmly than these values and rates suggest. One of its paths starts from a minimum at about -5.3 eV in r²SCAN+rVV10, which lies below the bound molecule but wasn't counted as whole. A molecule that settles there is held more firmly, and may face higher barriers, than is given. Its binding on SnO₂ has these doubts. D3's coefficients for Ru switch near these structures, by a step of about 0.08 eV for each such atom, so HSE06-D3(BJ)'s values are less sure.", "r²SCAN+rVV10": -4.27, "rev-vdW-DF2": -3.74, "optB88-vdW": -3.66}, {"member": "hydroxylated wurtzite ZnO(0001), with 5.6 bridging OH per nm²", "note": "Its binding on Ru(0001) has these doubts. The search for poses also met a reacted state (RuO₄ → RuO₂* + O* + O*) at about -6.7 eV in r²SCAN+rVV10, below the bound molecule and every product on the surface that is given. No path to it is given, so the molecule may be held more firmly than these values and rates suggest. One of its paths starts from a minimum at about -5.3 eV in r²SCAN+rVV10, which lies below the bound molecule but wasn't counted as whole. A molecule that settles there is held more firmly, and may face higher barriers, than is given. Its binding on ZnO has these doubts. The face has rearranged under the bound molecule, in that 4 of its Zn–O bonds parted. The binding includes that, and no barrier to it was searched for.", "r²SCAN+rVV10": -3.59, "rev-vdW-DF2": -3.16, "optB88-vdW": -3.08}, {"member": "methylated amorphous SiO₂ (a model of SiOCH), with 2.8 Si–CH₃ and 1.4 OH per nm²", "note": "Its binding on Ru(0001) has these doubts. The search for poses also met a reacted state (RuO₄ → RuO₂* + O* + O*) at about -6.7 eV in r²SCAN+rVV10, below the bound molecule and every product on the surface that is given. No path to it is given, so the molecule may be held more firmly than these values and rates suggest. One of its paths starts from a minimum at about -5.3 eV in r²SCAN+rVV10, which lies below the bound molecule but wasn't counted as whole. A molecule that settles there is held more firmly, and may face higher barriers, than is given. Its binding on SiOCH has these doubts. The search for poses also met a reacted state at about -1.7 eV in r²SCAN+rVV10, below the bound molecule and every product on the surface that is given. No path to it is given, so the molecule may be held more firmly than these values and rates suggest.", "r²SCAN+rVV10": -4.16, "rev-vdW-DF2": -3.61, "optB88-vdW": -3.46}, {"member": "α-cristobalite SiO₂(101) with 4.9 Cl per nm²", "note": "Its binding on Ru(0001) has these doubts. The search for poses also met a reacted state (RuO₄ → RuO₂* + O* + O*) at about -6.7 eV in r²SCAN+rVV10, below the bound molecule and every product on the surface that is given. No path to it is given, so the molecule may be held more firmly than these values and rates suggest. One of its paths starts from a minimum at about -5.3 eV in r²SCAN+rVV10, which lies below the bound molecule but wasn't counted as whole. A molecule that settles there is held more firmly, and may face higher barriers, than is given.", "r²SCAN+rVV10": -4.37, "rev-vdW-DF2": -3.81, "optB88-vdW": -3.72}, {"member": "α-cristobalite SiO₂(101) with 4.9 NH₂ per nm²", "note": "Its binding on Ru(0001) has these doubts. The search for poses also met a reacted state (RuO₄ → RuO₂* + O* + O*) at about -6.7 eV in r²SCAN+rVV10, below the bound molecule and every product on the surface that is given. No path to it is given, so the molecule may be held more firmly than these values and rates suggest. One of its paths starts from a minimum at about -5.3 eV in r²SCAN+rVV10, which lies below the bound molecule but wasn't counted as whole. A molecule that settles there is held more firmly, and may face higher barriers, than is given.", "r²SCAN+rVV10": -4.26, "rev-vdW-DF2": -3.75, "optB88-vdW": -3.65}, {"member": "α-cristobalite SiO₂(101) with 4.9 OCH₃ per nm²", "note": "Its binding on Ru(0001) has these doubts. The search for poses also met a reacted state (RuO₄ → RuO₂* + O* + O*) at about -6.7 eV in r²SCAN+rVV10, below the bound molecule and every product on the surface that is given. No path to it is given, so the molecule may be held more firmly than these values and rates suggest. One of its paths starts from a minimum at about -5.3 eV in r²SCAN+rVV10, which lies below the bound molecule but wasn't counted as whole. A molecule that settles there is held more firmly, and may face higher barriers, than is given. Its binding on methoxylated cristobalite has these doubts. D3's coefficients for Ru switch near these structures, by a step of about 0.09 eV for each such atom, so HSE06-D3(BJ)'s values are less sure.", "r²SCAN+rVV10": -4.25, "rev-vdW-DF2": -3.74, "optB88-vdW": -3.62}, {"member": "α-cristobalite SiO₂(101) with 4.9 Si–H per nm²", "note": "Its binding on Ru(0001) has these doubts. The search for poses also met a reacted state (RuO₄ → RuO₂* + O* + O*) at about -6.7 eV in r²SCAN+rVV10, below the bound molecule and every product on the surface that is given. No path to it is given, so the molecule may be held more firmly than these values and rates suggest. One of its paths starts from a minimum at about -5.3 eV in r²SCAN+rVV10, which lies below the bound molecule but wasn't counted as whole. A molecule that settles there is held more firmly, and may face higher barriers, than is given. Its binding on H-terminated cristobalite has these doubts. The search for poses also met a reacted state (RuO₄ → RuO₄(H₂)*, with what it took from the face in brackets) at about -4.9 eV in r²SCAN+rVV10, below the bound molecule and every product on the surface that is given. No path to it is given, so the molecule may be held more firmly than these values and rates suggest.", "r²SCAN+rVV10": -4.43, "rev-vdW-DF2": -3.85, "optB88-vdW": -3.78}, {"member": "α-cristobalite SiO₂(101) with 4.9 single silanols per nm²", "note": "Its binding on Ru(0001) has these doubts. The search for poses also met a reacted state (RuO₄ → RuO₂* + O* + O*) at about -6.7 eV in r²SCAN+rVV10, below the bound molecule and every product on the surface that is given. No path to it is given, so the molecule may be held more firmly than these values and rates suggest. One of its paths starts from a minimum at about -5.3 eV in r²SCAN+rVV10, which lies below the bound molecule but wasn't counted as whole. A molecule that settles there is held more firmly, and may face higher barriers, than is given.", "r²SCAN+rVV10": -4.31, "rev-vdW-DF2": -3.76, "optB88-vdW": -3.67}, {"member": "β-Si₃N₄(0001) with 6.0 Cl and 6.0 NH per nm²", "note": "Its binding on Ru(0001) has these doubts. The search for poses also met a reacted state (RuO₄ → RuO₂* + O* + O*) at about -6.7 eV in r²SCAN+rVV10, below the bound molecule and every product on the surface that is given. No path to it is given, so the molecule may be held more firmly than these values and rates suggest. One of its paths starts from a minimum at about -5.3 eV in r²SCAN+rVV10, which lies below the bound molecule but wasn't counted as whole. A molecule that settles there is held more firmly, and may face higher barriers, than is given.", "r²SCAN+rVV10": -4.48, "rev-vdW-DF2": -3.87, "optB88-vdW": -3.83}, {"member": "β-Si₃N₄(0001) with 6.0 OH and 6.0 NH per nm²", "note": "Its binding on Ru(0001) has these doubts. The search for poses also met a reacted state (RuO₄ → RuO₂* + O* + O*) at about -6.7 eV in r²SCAN+rVV10, below the bound molecule and every product on the surface that is given. No path to it is given, so the molecule may be held more firmly than these values and rates suggest. One of its paths starts from a minimum at about -5.3 eV in r²SCAN+rVV10, which lies below the bound molecule but wasn't counted as whole. A molecule that settles there is held more firmly, and may face higher barriers, than is given.", "r²SCAN+rVV10": -4.27, "rev-vdW-DF2": -3.76, "optB88-vdW": -3.68}, {"member": "β-Si₃N₄(0001) with 6.0 Si–H and 6.0 NH per nm²", "note": "Its binding on Ru(0001) has these doubts. The search for poses also met a reacted state (RuO₄ → RuO₂* + O* + O*) at about -6.7 eV in r²SCAN+rVV10, below the bound molecule and every product on the surface that is given. No path to it is given, so the molecule may be held more firmly than these values and rates suggest. One of its paths starts from a minimum at about -5.3 eV in r²SCAN+rVV10, which lies below the bound molecule but wasn't counted as whole. A molecule that settles there is held more firmly, and may face higher barriers, than is given. Its binding on H-terminated Si₃N₄ has these doubts. In r²SCAN+rVV10 the bound molecule closes the slab's gap, so part of an electron has probably moved between them, and the binding may depend more than usual on the cell and the functional. D3's coefficients for Ru switch near these structures, by a step of about 0.09 eV for each such atom, so HSE06-D3(BJ)'s values are less sure.", "r²SCAN+rVV10": -4.21, "rev-vdW-DF2": -3.62, "optB88-vdW": -3.57}]}]}